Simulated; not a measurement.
{"material": "amorphous Si₃₆H₂₇B₂₁N₁₆ at 2.413 g/cm³", "nominal_atomic_percent": {"B": 21.0, "H": 27.0, "N": 16.0, "Si": 36.0}, "how_its_cells_were_made": "Learned potentials (NEPs) cooled 6 melts of about 123 atoms (starting temperature 2800 to 3200 K) at 6.6 to 98 K/ps, at the stated density. Of several coolings of each, the amorphous one of lowest energy was annealed by the learned potential PET-MAD. The amorphous ones were 6 from NEP89. VASP, in r²SCAN+rVV10 without spin, then relaxed each glass's atoms at 0 K. Springs hindered gas molecules from forming while it was hot. The density is an input. So fast a quench leaves far more dangling bonds than a real film has, and the composition may really crystallise or unmix.", "cell": "Number 3 of 6. One cell's values scatter about the glass's.", "atoms_in_the_cell": {"B": 25, "H": 33, "N": 20, "Si": 44}, "structure": {"method": "A learned potential's quench, last relaxed in r²SCAN+rVV10 by our DFT code.", "cubic_cell_side_angstrom": 10.778, "positions_angstrom": {"B": [[0.76, 8.35, 10.76], [3.41, 10.4, 0.83], [6.37, 10.15, 3.47], [9.46, 10.27, 4.45], [7.65, 3.17, 3.78], [8.45, 4.35, 0.62], [8.88, 5.33, 2.01], [1.21, 0.5, 0.14], [7.18, 8.13, 6.02], [5.26, 5.27, 6.32], [5.2, 10.48, 2.41], [10.62, 2.56, 8.99], [7.34, 2.3, 2.28], [3.22, 9.92, 6.39], [9.73, 3.75, 1.66], [7.18, 5.07, 1.61], [9.03, 2.41, 2.71], [6.88, 9.57, 7.3], [6.51, 3.79, 2.62], [7.61, 4.95, 3.31], [2.92, 0.1, 2.31], [9.94, 1.48, 5.99], [6.98, 3.45, 0.99], [1.47, 10.64, 3.11], [8.52, 2.66, 1.05]], "H": [[10.69, 8.91, 10.16], [8.74, 4.65, 10.3], [0.44, 10.37, 2.57], [7.5, 9.82, 3.29], [0.09, 3.71, 1.31], [0.91, 1.58, 0.84], [6.2, 8.91, 6.39], [3.25, 6.45, 3.08], [9.43, 10.25, 3.25], [3.98, 8.73, 3.2], [1.09, 6.01, 3.01], [7.89, 3.2, 5.85], [6.47, 8.12, 5.02], [0.84, 1.91, 8.68], [7.2, 0.47, 0.46], [4.78, 4.29, 9.46], [4.05, 9.37, 5.69], [4.93, 5.18, 7.49], [8.75, 1.88, 0.19], [2.47, 4.41, 3.63], [9.61, 0.25, 1.2], [6.76, 1.27, 2.33], [6.77, 4.7, 9.38], [6.47, 5.95, 1.21], [10.64, 10.0, 4.76], [0.94, 10.35, 0.81], [7.26, 7.46, 3.15], [6.16, 3.22, 0.16], [7.3, 5.71, 4.16], [7.04, 2.0, 9.38], [8.03, 2.56, 7.91], [10.09, 2.19, 10.01], [9.71, 1.49, 2.99]], "N": [[9.77, 9.08, 7.02], [9.04, 0.72, 5.19], [7.08, 0.33, 7.08], [0.58, 1.22, 5.95], [5.4, 2.51, 7.46], [1.0, 10.35, 8.39], [5.6, 0.07, 9.23], [3.1, 0.67, 5.71], [0.35, 7.5, 1.04], [3.56, 9.71, 7.86], [4.91, 10.01, 0.98], [6.08, 0.26, 4.65], [2.18, 8.52, 10.3], [2.75, 0.34, 10.43], [7.2, 2.74, 5.25], [4.18, 6.03, 5.58], [9.16, 10.57, 9.39], [4.54, 2.72, 4.66], [1.74, 9.34, 5.95], [4.13, 0.42, 3.03]], "Si": [[8.97, 8.63, 5.5], [6.37, 1.3, 8.26], [8.69, 10.37, 0.26], [5.56, 3.35, 5.92], [9.44, 4.19, 3.62], [1.6, 1.84, 2.36], [4.24, 3.25, 8.55], [2.54, 5.98, 6.1], [1.49, 7.01, 7.91], [5.85, 7.92, 3.25], [9.41, 2.83, 7.44], [2.51, 8.77, 2.84], [7.05, 6.23, 6.67], [10.77, 5.11, 5.17], [2.31, 5.1, 0.31], [5.63, 8.25, 0.95], [1.7, 6.75, 1.86], [6.87, 6.1, 8.94], [10.33, 7.25, 4.28], [9.66, 7.2, 2.0], [8.0, 8.3, 0.85], [0.84, 4.24, 9.4], [7.37, 0.92, 5.53], [2.32, 3.97, 7.52], [5.15, 7.43, 9.63], [9.17, 5.08, 6.86], [1.72, 7.88, 4.84], [8.6, 9.2, 8.3], [3.85, 1.9, 10.44], [5.68, 0.54, 0.04], [2.92, 6.96, 9.74], [4.5, 6.09, 3.87], [10.34, 6.0, 8.68], [2.06, 2.13, 6.09], [2.45, 9.87, 9.15], [4.68, 3.8, 3.23], [8.67, 7.31, 9.64], [5.22, 9.39, 8.38], [1.5, 3.45, 4.24], [10.75, 0.56, 9.37], [4.48, 0.99, 4.6], [0.65, 9.06, 7.33], [3.27, 3.26, 1.41], [1.3, 10.75, 5.0]]}}, "density": {"method": "It's an input.", "g_per_cm3": 2.41}, "pressure": {"method": "The static pressure at that density, in r²SCAN+rVV10 by our DFT code.", "known_error": "It was within 1.5 GPa of VASP's in 19 films. It depends on the quench, and isn't a prediction of a deposited film's stress.", "gpa": 6.2}, "thermal_conductivity": {"method": "Calculated by the harmonic theory of Allen and Feldman, in r²SCAN+rVV10 without spin, by our plane-wave PAW DFT code. That relaxed the cell's atoms again at its volume, to 0.003 eV/Å, and found its force constants by perturbation theory, at 500 eV and the k-point (¼, ¼, ¼). They were interpolated to 4×4×4 wavevectors, with the long-ranged forces of the Born charges. A mode's diffusivity sums its couplings to the others by the heat flux, and we gave that sum's delta function a Gaussian's standard deviation of 1.6 meV, which is four spacings of the lower half of the modes. The modes have Bose–Einstein statistics, and the structure is frozen at every temperature. Anharmonicity, the long free paths of sound waves, any electrons' heat and a film's interfaces are left out.", "known_error": "It failed its check, and can read far too low. For 17 films of silicon nitride, silicon and carbon at room temperature, it gave a median 0.7 of the measured value, and 0.4 to 1.0 for eight in ten. It told them apart no better than one constant does. Hydrogenated silicon came out at a third of the measured value, and a bulk diamond-like carbon at under a tenth. Three carbon films read 0.8 to 1.5 at room temperature, and 0.4 to 0.9 at 100 K.", "cautions": ["Some of these results are doubtful; see the notes after them."], "at_300_k_w_per_m_k": 0.759, "along_x_y_and_z_at_300_k_w_per_m_k": [0.769, 0.739, 0.769], "by_temperature_w_per_m_k": {"100 K": 0.381, "150 K": 0.535, "200 K": 0.638, "250 K": 0.709, "300 K": 0.759, "400 K": 0.822, "500 K": 0.859, "600 K": 0.881}, "notes_on_the_results": {"cautions": ["In this cell, halving or doubling the Gaussian changes the value at 100 K by 12%."]}}, "dielectric_response": {"method": "Perturbation theory in r²SCAN+rVV10 by our DFT code, on a shifted 2×2×2 mesh, with the ions' part from the harmonic modes at Γ. One soft mode can dominate that part in a cell.", "known_error": "These weren't checked against measurements, and defect levels in a quenched cell's gap can inflate them. In 16 cells the electronic constant was a median 7% above that of a method in VASP, and the static one 11%.", "electronic_dielectric_constant": 11.4, "static_dielectric_constant": 16.0, "mean_born_charges_e": {"B": 0.21, "H": -0.43, "N": -2.81, "Si": 1.48}}, "run_times": ["r²SCAN+rVV10 relaxation, perturbation theory with a field and Allen–Feldman sums in our DFT code (122 atoms): 585 s on 16 vCPUs (AMD EPYC)."]}